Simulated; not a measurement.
{"formula": "ScNi2RuB", "space_group": "P4/mmm", "property": "optical response and colour of a metal", "method": {"name": "r²SCAN", "program": "dft", "known_error": "In our tests on 21 metals, its reflectance near 633 nm missed the measured one by 4 percentage points in the median, but by 19 to 28 in copper, TiN and AuAl₂, and in an earlier test by 38 in VN."}, "notes": ["The spectrum is that of independent particles, without local fields or spin–orbit coupling. The free electrons' damping isn't calculated, but taken as 0.1 eV. The transitions between bands are smeared by 0.1 eV, and their lifetimes, which would smooth peaks and dips, are left out.", "A reflectance is a flat surface's at normal incidence, and the colour is that of its mirror reflection in daylight. They and ε are means over polarisations. The film is free-standing and has that mean ε, and the sunlight is AM1.5G. The sphere is far smaller than the wavelength, and a value for a range is a mean over photon energy. The dip is the lowest clear local minimum from 390 to 750 nm, and its place is only rough.", "The lowest plasmon is taken as the first energy at which ε₁ rises through zero with an ε₂ under 2, or under 5 if that zero is sharp. The strongest peak of energy loss can lie far higher. Over 8 eV ε₁ often grazes zero, so the plasmon can be many eV wide, and another zero could have counted. Its energy hasn't been tested against measurement."], "structure": {"cell": {"a": 3.871, "c": 4.078}, "sites": [["Sc", "1a", 0, 0, 0], ["Ni", "2e", 0, 0.5, 0.5], ["Ru", "1c", 0.5, 0.5, 0], ["B", "1d", 0.5, 0.5, 0.5]], "relaxed_in": "r²SCAN", "starting_structure": "a calculated one from the Open Quantum Materials Database"}, "values": {"unscreened_plasma_energy_of_free_electrons_eV": 1.59, "least_unscreened_plasma_energy_over_polarisations_eV": 1.4, "polarisation_of_plasmon_and_onset": "along c", "lowest_plasmon_eV": 14.69, "interband_onset_eV": null, "reflectance_percent": {"450 nm": 50, "550 nm": 57, "633 nm": 59, "650 nm": 58}, "permittivity_at_633_nm": {"ε1": 4.7, "ε2": 33}, "dip_in_reflectance": {"wavelength_nm": 720, "reflectance_percent": 54}, "interband_ε2": {"0.5 eV": 33, "0.75 eV": 42, "1 eV": 39, "1.25 eV": 34, "1.5 eV": 29, "2 eV": 32, "3 eV": 17, "5 eV": 7.6}, "colour_CIELAB": {"L*": 80, "a*": 0, "b*": 6, "C*": 6}, "sunlight_absorbed_by_an_opaque_piece_percent": 44, "daylight_through_a_10_nm_film_percent": 18, "width_of_hyperbolic_range_eV": 0.0, "absorption_of_a_small_sphere_in_water_um2_per_um3": {"400 to 700 nm": 12, "700 to 1350 nm": 3.7}, "mean_interband_ε2_from_800_to_2500_nm": 36}, "ground_state": {"method": "r²SCAN", "program": "dft", "energy_above_hull_meV_per_atom": 30, "magnetic_order": "none"}, "notes_on_the_results": {"notes": ["The free electrons' plasma energy is 1.59 eV (1.4 across c and 1.9 along c). The plasmon is given for light polarised along c, where the crystal conducts best. That polarisation's ε₁ first rises through zero at 0.21 eV, but with an ε₂ of 79 that is too damped to count as a plasmon. The lowest zero that is sharp, or has little loss, is the plasmon at 14.69 eV.", "Up to 8 eV, the mean ε₂ of the transitions between bands has a local peak of 42 at 0.8 eV. For light polarised along c, the ε₂ of the transitions between bands is already over 1 at 0.3 eV, the lowest energy that is looked at, so no onset is given. A clear window, in which it stays under 1 just above the plasmon, is looked for only where the plasmon lies under 5 eV.", "At 633 nm, by axis, ε is 2.4 + 38i across c and 9.4 + 24i along c. Depending on the polarisation, it reflects 63% across c and 52% along c, a contrast of 10 points by the unrounded values.", "The absorption of a small sphere of it in water has no strong, clear peak between 0.5 and 5 eV, but rises to 71 μm² per μm³ by 5 eV. The sphere's plasmon needs ε₁ near −3.5 and a small ε₂.", "From 3.45 eV to 4.12 eV, ε₁ is negative for one polarisation and positive for another, and that is the widest of several such stretches. But to count as hyperbolic it has to be larger in size than ε₂ in both, and no such range is 0.05 eV wide. Within that stretch it comes nearest at 3.68 eV, where ε is 1.8 + 11i across c and −3.2 + 13i along c."]}, "run_times": {"this_property": ["r²SCAN single point with independent-particle optics (5 atoms, 896 k-points, 448-point k-mesh for the optics, 76 bands, k·p interpolation between the k-points): 45 s on 4 vCPUs (AMD EPYC)."]}}